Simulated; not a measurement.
{"formula": "C11H10Br2O3", "space_group": "P2_1", "property": "band gap", "method": {"name": "HSE06, without phonons or spin–orbit coupling, but for the values that name the coupling", "program": "dft", "known_error": ""}, "notes": ["HSE06's band edges were sought on its k-mesh, at points where the ground state's bands lie at or near their edges, and where its own levels pointed to a narrower gap. So a place that symmetry doesn't fix is usually taken from those bands, and is only rough.", "Coordinates of k are in the reciprocal axes of the conventional cell."], "structure": {"cell": {"a": 6.93, "b": 8.201, "c": 9.927, "beta": 109.63}, "sites": [["C", "2a", -0.0104, 0.0004, 0.1621], ["C", "2a", 0.0923, 0.5946, 0.3021], ["C", "2a", 0.0998, 0.864, 0.2619], ["C", "2a", 0.1338, 0.1036, 0.1094], ["C", "2a", 0.1949, 0.6085, 0.4643], ["C", "2a", 0.1926, 0.904, 0.4222], ["C", "2a", 0.231, 0.7791, 0.5162], ["C", "2a", 0.2562, 0.6221, 0.2348], ["C", "2a", 0.2656, 0.7814, 0.2145], ["C", "2a", 0.2647, 1, 0.0458], ["C", "2a", 0.3986, 0.8821, 0.1571], ["H", "2a", 0.0053, 0.4816, 0.2758], ["H", "2a", 0.0411, 0.188, 0.0285], ["H", "2a", 0.0974, 0.5753, 0.7878], ["H", "2a", 0.1219, 0.4399, 0.9297], ["H", "2a", 0.167, 0.9286, 0.9551], ["H", "2a", 0.234, 0.1775, 0.1965], ["H", "2a", 0.354, 0.528, 0.2173], ["H", "2a", 0.3643, 0.0765, 0.0076], ["H", "2a", 0.3501, 0.2646, 0.834], ["H", "2a", 0.5003, 0.9551, 0.2455], ["O", "2a", 0.0401, 0.2314, 0.7454], ["O", "2a", 0.2497, 0.4897, 0.5408], ["O", "2a", 0.4832, 0.2855, 0.9048], ["Br", "2a", 0.2494, 0.1214, 0.4793], ["Br", "2a", 0.3421, 0.8035, 0.7169]], "relaxed_in": "r²SCAN+rVV10", "starting_structure": "a measured one from the Crystallography Open Database"}, "values": {"band_gap_eV": 3.25, "gap_type": "indirect", "valence_top_at": "zone-boundary point k = (0.5, 0, 0)", "conduction_bottom_at": "zone-boundary point k = (0, 0, 0.5)", "least_direct_gap_eV": 3.32, "least_direct_gap_at": "near k = (0.13, 0, 0.17)", "band_gap_with_spin_orbit_eV": 3.24}, "ground_state": {"method": "r²SCAN+rVV10", "program": "dft", "energy_above_hull_meV_per_atom": 302, "band_gap_eV": 2.3, "magnetic_order": "none"}, "notes_on_the_results": {"notes": ["The gap with spin–orbit coupling is HSE06's, less the 0.01 eV that the coupling takes from the gap in r²SCAN on this structure.", "The remaining notes are on the crystal's structure and ground state.", "Its volume ends 5% smaller than in the measured structure from which it began. The calculation leaves out thermal and zero-point expansion."]}, "run_times": {"this_property": ["HSE06 single point with band energies (52 atoms, 24 k-points, bands at 5 k-points): 41 s on 32 vCPUs (Intel Xeon).", "r²SCAN single point, 2 runs (52 atoms): 7 s (24 k-points) and 14 s (72 k-points) on 16 vCPUs (AMD EPYC).", "r²SCAN single point with band energies, 3 runs (52 atoms, 24 k-points): from 7 s (bands at 10 k-points) to 35 s (bands at 55 k-points) on 16 vCPUs, summing to 59 s.", "r²SCAN+SOC single point with band energies (52 atoms, 24 k-points, with a search for the band edges over many further k-points): 1.8 min on 16 vCPUs (AMD EPYC).", "Together these used 71 vCPU-minutes.", "Of these, the runs added for a study of the band edges with spin–orbit coupling (methods run: r²SCAN, r²SCAN+SOC) used 49 vCPU-minutes.", "A calculation may also rest on runs that weren't added for it."]}}